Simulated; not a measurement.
{"series": "Ions by the loss of Br from SiBr2Iₙ, in the gas", "what_changes": "the number of I ligands, n", "about": "These values are gathered from the members' own records, and the series may have further members that aren't given here. A pair of members is compared in the methods that have both. The methods disagree on it if two put it in opposite orders, each by more than any stated margin, and it's otherwise too close to tell if one is within that margin. Signs are counted likewise. A percentage is null where the mean size is within the margin. Agreement between methods doesn't show that they're right.", "quantities": [{"quantity": "the threshold at 0 K of dissociative attachment, with the electron on what is lost, in eV", "methods_and_checks": ["A threshold is the least energy that an electron has to bring for the parts at rest, with no barrier or resonance calculated, and a negative one means that the step gives out energy. Single points in PySCF, in a triple-zeta basis with diffuse functions (quadruple zeta for CCSD(T)), on ωB97X-D3(BJ) structures, with a shared spin–orbit shift and, unless the value is vertical, zero-point energy. A member may never have been made. Each ion has the lowest form that any start reached. Other isomers weren't searched for, and may lie lower. Thresholds of attachment aren't checked against measurements."], "members": [{"member": "e⁻ + SiBr2 → SiBr + Br⁻", "ωB97M-V": 0.47, "PBE0-D3(BJ)": 0.43, "r²SCAN-D4": 0.4, "B2GP-PLYP-D3(BJ)": 0.42, "CCSD(T)": 0.36}, {"member": "e⁻ + SiBr2I → SiBrI + Br⁻", "ωB97M-V": -1.17, "PBE0-D3(BJ)": -0.85, "r²SCAN-D4": -0.8, "B2GP-PLYP-D3(BJ)": -0.97, "CCSD(T)": -1.1}, {"member": "e⁻ + SiBr2I2 → SiBrI2 + Br⁻", "ωB97M-V": 0.4, "PBE0-D3(BJ)": 0.3, "r²SCAN-D4": 0.19, "B2GP-PLYP-D3(BJ)": 0.35, "CCSD(T)": 0.34}], "agreement": {"margin": 0.05, "all methods": {"on_each_member's_sign": {"agree": 3, "disagree": 0}, "on_each_pair's_order": {"agree": 2, "disagree": 0, "too_close_to_tell": 1}}, "PBE0-D3(BJ) against ωB97M-V": {"on_each_member's_sign": {"agree": 3, "disagree": 0}, "on_each_pair's_order": {"agree": 3, "disagree": 0}, "mean_difference": 0.06, "mean_absolute_difference_as_percent_of_the_mean_size": 22.5, "mean_absolute_difference_in_changes_between_members_as_percent_of_their_mean_size": 25.6}, "r²SCAN-D4 against ωB97M-V": {"on_each_member's_sign": {"agree": 3, "disagree": 0}, "on_each_pair's_order": {"agree": 3, "disagree": 0}, "mean_difference": 0.03, "mean_absolute_difference_as_percent_of_the_mean_size": 31.9, "mean_absolute_difference_in_changes_between_members_as_percent_of_their_mean_size": 35.4}, "B2GP-PLYP-D3(BJ) against ωB97M-V": {"on_each_member's_sign": {"agree": 3, "disagree": 0}, "on_each_pair's_order": {"agree": 3, "disagree": 0}, "mean_difference": 0.0333, "mean_absolute_difference_as_percent_of_the_mean_size": 14.7, "mean_absolute_difference_in_changes_between_members_as_percent_of_their_mean_size": 15.2}, "CCSD(T) against ωB97M-V": {"on_each_member's_sign": {"agree": 3, "disagree": 0}, "on_each_pair's_order": {"agree": 2, "disagree": 0, "too_close_to_tell": 1}, "mean_difference": -0.0333, "mean_absolute_difference_as_percent_of_the_mean_size": 11.8, "mean_absolute_difference_in_changes_between_members_as_percent_of_their_mean_size": 11.0}}}, {"quantity": "the threshold at 0 K of dissociative ionisation, in eV", "methods_and_checks": ["A threshold is the least energy that an electron has to bring for the parts at rest, with no barrier or resonance calculated, and a negative one means that the step gives out energy. Single points in PySCF, in a triple-zeta basis with diffuse functions (quadruple zeta for CCSD(T)), on ωB97X-D3(BJ) structures, with a shared spin–orbit shift and, unless the value is vertical, zero-point energy. A member may never have been made. Each ion has the lowest form that any start reached. Other isomers weren't searched for, and may lie lower. The check that follows covers only the members that are marked as within it. On 16 measured thresholds of dissociative ionisation (of halomethanes, three hydrides and three carbonyls), ωB97M-V is off by a mean of 0.25 eV (2.1%), which passes the limit of 3% that was set beforehand, as do its trends."], "members": [{"member": "e⁻ + SiBr2 → SiBr⁺ + Br + 2 e⁻", "ωB97M-V": 10.8, "PBE0-D3(BJ)": 11.08, "r²SCAN-D4": 11.15, "B2GP-PLYP-D3(BJ)": 10.88, "CCSD(T)": 10.89}, {"member": "e⁻ + SiBr2I → SiBrI⁺ + Br + 2 e⁻", "ωB97M-V": 11.05, "PBE0-D3(BJ)": 11.23, "r²SCAN-D4": 11.23, "B2GP-PLYP-D3(BJ)": 11.1, "CCSD(T)": 11.1}, {"member": "e⁻ + SiBr2I2 → SiBrI2⁺ + Br + 2 e⁻", "ωB97M-V": 10.94, "PBE0-D3(BJ)": 10.97, "r²SCAN-D4": 10.95, "B2GP-PLYP-D3(BJ)": 10.87, "CCSD(T)": 10.92}], "agreement": {"margin": 0.05, "all methods": {"on_each_member's_sign": {"agree": 3, "disagree": 0}, "on_each_pair's_order": {"agree": 2, "disagree": 1}}, "PBE0-D3(BJ) against ωB97M-V": {"on_each_member's_sign": {"agree": 3, "disagree": 0}, "on_each_pair's_order": {"agree": 2, "disagree": 1}, "mean_difference": 0.163, "mean_absolute_difference_as_percent_of_the_mean_size": 1.5, "mean_absolute_difference_in_changes_between_members_as_percent_of_their_mean_size": 100.0}, "r²SCAN-D4 against ωB97M-V": {"on_each_member's_sign": {"agree": 3, "disagree": 0}, "on_each_pair's_order": {"agree": 2, "disagree": 1}, "mean_difference": 0.18, "mean_absolute_difference_as_percent_of_the_mean_size": 1.6, "mean_absolute_difference_in_changes_between_members_as_percent_of_their_mean_size": 136.0}, "B2GP-PLYP-D3(BJ) against ωB97M-V": {"on_each_member's_sign": {"agree": 3, "disagree": 0}, "on_each_pair's_order": {"agree": 2, "disagree": 0, "too_close_to_tell": 1}, "mean_difference": 0.02, "mean_absolute_difference_as_percent_of_the_mean_size": 0.6, "mean_absolute_difference_in_changes_between_members_as_percent_of_their_mean_size": 60.0}, "CCSD(T) against ωB97M-V": {"on_each_member's_sign": {"agree": 3, "disagree": 0}, "on_each_pair's_order": {"agree": 2, "disagree": 0, "too_close_to_tell": 1}, "mean_difference": 0.04, "mean_absolute_difference_as_percent_of_the_mean_size": 0.5, "mean_absolute_difference_in_changes_between_members_as_percent_of_their_mean_size": 44.0}}}, {"quantity": "the threshold at 0 K of dissociative attachment, with the electron on what remains, in eV", "methods_and_checks": ["A threshold is the least energy that an electron has to bring for the parts at rest, with no barrier or resonance calculated, and a negative one means that the step gives out energy. Single points in PySCF, in a triple-zeta basis with diffuse functions (quadruple zeta for CCSD(T)), on ωB97X-D3(BJ) structures, with a shared spin–orbit shift and, unless the value is vertical, zero-point energy. A member may never have been made. Each ion has the lowest form that any start reached. Other isomers weren't searched for, and may lie lower. Thresholds of attachment aren't checked against measurements."], "members": [{"member": "e⁻ + SiBr2 → SiBr⁻ + Br", "ωB97M-V": 2.46, "PBE0-D3(BJ)": 2.27, "r²SCAN-D4": 2.25, "B2GP-PLYP-D3(BJ)": 2.36, "CCSD(T)": 2.27}, {"member": "e⁻ + SiBr2I → SiBrI⁻ + Br", "ωB97M-V": 0.52, "PBE0-D3(BJ)": 0.7, "r²SCAN-D4": 0.77, "B2GP-PLYP-D3(BJ)": 0.67, "CCSD(T)": 0.53}, {"member": "e⁻ + SiBr2I2 → SiBrI2⁻ + Br", "ωB97M-V": 0.31, "PBE0-D3(BJ)": 0.48, "r²SCAN-D4": 0.52, "B2GP-PLYP-D3(BJ)": 0.46, "CCSD(T)": 0.39}], "agreement": {"margin": 0.05, "all methods": {"on_each_member's_sign": {"agree": 3, "disagree": 0}, "on_each_pair's_order": {"agree": 3, "disagree": 0}}, "PBE0-D3(BJ) against ωB97M-V": {"on_each_member's_sign": {"agree": 3, "disagree": 0}, "on_each_pair's_order": {"agree": 3, "disagree": 0}, "mean_difference": 0.0533, "mean_absolute_difference_as_percent_of_the_mean_size": 16.4, "mean_absolute_difference_in_changes_between_members_as_percent_of_their_mean_size": 17.2}, "r²SCAN-D4 against ωB97M-V": {"on_each_member's_sign": {"agree": 3, "disagree": 0}, "on_each_pair's_order": {"agree": 3, "disagree": 0}, "mean_difference": 0.0833, "mean_absolute_difference_as_percent_of_the_mean_size": 20.4, "mean_absolute_difference_in_changes_between_members_as_percent_of_their_mean_size": 21.4}, "B2GP-PLYP-D3(BJ) against ωB97M-V": {"on_each_member's_sign": {"agree": 3, "disagree": 0}, "on_each_pair's_order": {"agree": 3, "disagree": 0}, "mean_difference": 0.0667, "mean_absolute_difference_as_percent_of_the_mean_size": 12.2, "mean_absolute_difference_in_changes_between_members_as_percent_of_their_mean_size": 11.6}, "CCSD(T) against ωB97M-V": {"on_each_member's_sign": {"agree": 3, "disagree": 0}, "on_each_pair's_order": {"agree": 3, "disagree": 0}, "mean_difference": -0.0333, "mean_absolute_difference_as_percent_of_the_mean_size": 8.5, "mean_absolute_difference_in_changes_between_members_as_percent_of_their_mean_size": 12.6}}}]}